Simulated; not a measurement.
{"formula": "CsRb3In2Br6", "space_group": "C2/m", "property": "refractive index and optical absorption", "method": {"name": "r²SCAN+rVV10 by independent particles, moved to HSE06's gap, without excitons, local fields, phonons or spin–orbit coupling", "program": "dft", "known_error": "In our tests on 54 crystals with direct gaps over 1.2 eV, it missed the refractive index measured below the gap by 3% on average, while Abbe numbers were about a quarter too high, and absorption near the edge was often only half the measured."}, "notes": ["The onsets share the error of HSE06's gap. In our tests on 31 oxides and halides of Zn, Cd, Ga, In, Ge, Sn or Sb, HSE06's gap was nearly always narrower than the measured one, by 0.55 eV on average.", "Coordinates of k are in the reciprocal axes of the conventional cell.", "The remaining notes are on the crystal's structure and ground state.", "The gap of a halide in r²SCAN+rVV10 is typically 25 to 35% too narrow, by our tests."], "values": {"refractive_index_at_long_wavelengths": 1.82, "electronic_permittivity": 3.31, "refractive_index_at_589_nm": 1.88, "birefringence_at_long_wavelengths": 0.006, "birefringence_at_589_nm": 0.006, "abbe_number": 18, "onset_of_direct_absorption_at_1_per_μm_eV": 3.93, "onset_above_band_gap_eV": 0.11, "onset_of_direct_absorption_at_10_per_μm_eV": 4.36, "direct_absorption_at_589_nm_per_μm": 0, "efficiency_of_an_ideal_solar_cell_0.5_μm_thick_by_direct_absorption_percent": 0.1}, "structure": {"cell": {"a": 21.069, "b": 4.822, "c": 9.67, "beta": 103.91}, "sites": [["Cs", "2a", 0, 0, 0], ["Rb", "2c", 0, 0, 0.5], ["Rb", "4i", 0.3347, 0, 0.1702], ["In", "4i", 0.3302, 0, 0.6647], ["Br", "4i", 0.1719, 0, 0.091], ["Br", "4i", 0.1705, 0, 0.577], ["Br", "4i", 0.4977, 0, 0.7358]], "relaxed_in": "r²SCAN+rVV10", "starting_structure": "a calculated one from the Alexandria database"}, "ground_state": {"method": "r²SCAN+rVV10", "program": "dft", "energy_above_hull_meV_per_atom": 56, "magnetic_order": "none"}, "notes_on_the_results": {"notes": ["Every transition is moved up by 0.52 eV, which makes the least direct gap 3.87 eV, as in HSE06. The band gap in HSE06 is 3.82 eV, and without phonons nothing is absorbed between the two.", "The transition across r²SCAN+rVV10's least direct gap, at the zone-boundary point k = (1, 0, −0.5), is allowed: its Kane energy 2|p|²/m is 1.62 eV, as a mean over polarisations. That is summed over the 2 transitions within about 0.03 eV of the lowest.", "Some polarisation reaches 1 per μm at 3.89 eV, and at 4.33 eV all of them do, a spread of 0.43 eV. The first polarisation lies at 27° from c and the last along b, 90° apart.", "Up to 11 eV, the mean ε₂, smoothed by 0.1 eV, has 5 peaks, of which the lowest in energy and the most prominent are 2.9 at 4.5 eV, 5.1 at 6.0 eV, 3.9 at 6.9 eV and 2.8 at 9.8 eV."]}, "run_times": {"this_property": ["HSE06 single point with band energies (12 atoms, 15 k-points, bands at 7 k-points): 10 s on 16 vCPUs (AMD EPYC).", "r²SCAN+rVV10 single point with independent-particle optics (12 atoms, 36 k-points, 132 bands, k·p interpolation between the k-points): 1.7 min on 4 vCPUs (Intel Xeon).", "r²SCAN+rVV10 single point with independent-particle optics (12 atoms, 36 k-points, 1 k-point for the optics, 32 empty bands): 63 s on 4 vCPUs (Intel Xeon).", "Together these used 14 vCPU-minutes."]}}